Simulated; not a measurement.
{"formula": "RhPt4Cu7", "space_group": "P-3m1", "property": "Bader charges", "method": {"name": "r²SCAN, with Bader's analysis of the density", "program": "our DFT code", "known_error": "In our tests on over 100 crystals, our DFT code's and VASP's mean charges of an element differed by 0.01 e in the median, and by about 0.3 e at most, in perchlorates, where our DFT code's match a calculation with all the electrons."}, "notes": ["Sites are numbered by element in the order of the structure's list, and are given only where an element's atoms differ by 0.05 e or more.", "A Bader charge is not an oxidation state: in a salt it's usually smaller, and in an alloy it also counts how the atoms share the space.", "Our own script averages the atoms' charges, and gives any maximum of the density on a bond between two like atoms of a non-metal or metalloid to those atoms.", "Electrons between the atoms, as in an electride, count as an atom's unless the density has a maximum there.", "The values leave out spin–orbit coupling.", "The remaining notes are on the crystal's structure and ground state.", "The magnetic orders were compared without spin–orbit coupling, which is strong on Rh, and can change which is lowest."], "caution": "The crystal's structure or ground state is in some doubt; see the notes after the results.", "structure": {"cell": {"a": 2.687, "c": 25.324}, "sites": [["Rh", "1a", 0, 0, 0], ["Pt", "2d", "1/3", "2/3", 0.1678], ["Pt", "2d", "1/3", "2/3", 0.4152], ["Cu", "1b", 0, 0, 0.5], ["Cu", "2c", 0, 0, 0.253], ["Cu", "2d", "1/3", "2/3", 0.6701], ["Cu", "2d", "1/3", "2/3", 0.9175]], "relaxed_in": "r²SCAN", "starting_structure": "a calculated one from the Alexandria database"}, "values": {"mean_charges_e": {"Rh": -0.2, "Pt": -0.33, "Cu": 0.22}, "charges_of_unlike_sites_e": {"Cu1": 0.33, "Cu2": 0.17, "Cu3": 0.17, "Cu4": 0.26}, "mean_basin_volumes_Å3": {"Rh": 15.0, "Pt": 16.1, "Cu": 11.3}}, "ground_state": {"method": "r²SCAN", "program": "our DFT code", "energy_above_hull_meV_per_atom": 53, "magnetic_order": "ferromagnetic", "kind_of_order_is_decided_in_this_method": false}, "notes_on_the_results": {"notes": ["The remaining notes are on the crystal's structure and ground state.", "The magnetic order is undecided, since the lowest states are too close to rank with confidence. DFT often gives a metal weak moments that the real one lacks, so this one's may not be real."]}, "run_times": {"this_property": ["Our DFT code, r²SCAN single point with Bader charges (12 atoms, 648 k-points, spin-polarised): 42 s on 16 vCPUs (Intel Xeon)."]}}